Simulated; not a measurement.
{"fragment": "CF2C(O)CCO", "formula": "C4O2F2", "face": "Cu(111)", "about": "Part of a network of reactions for the thermal atomic layer deposition of Cu on itself. The slab was cut from the crystal at rev-vdW-DF2's lattice (a = 3.608 Å), and is 6.2 Å thick, with its lowest 50% of atoms held. In rev-vdW-DF2's tests of this slab with Cl, CO and an adatom, a finer k-mesh than the energies' moved an energy of adsorption by up to 0.02 eV (1.4%), a wider cell (where the site was the same) by 0.03 eV (2.2%), and more held layers by 0.04 eV (3.0%), where the percentages are of those energies' mean size.", "method": "Plane-wave PAW DFT. rev-vdW-DF2 made the structures and vibrations, from starts that learned potentials proposed, and r²SCAN+rVV10, optB88-vdW and RPBE are single points on those structures. optB88-vdW is close kin to rev-vdW-DF2, so their agreement shows little, and RPBE has no dispersion, so it binds large fragments too weakly. A star marks what is adsorbed. Each fragment is alone in its cell on a clean face, where a film that grows is crowded and rough. Energies are electronic, with no zero-point energy unless they say so. The slab is Cu64, with its lowest 32 atoms held, in a cell of 0.90 nm² by 25 Å, with a dipole correction. Its k-mesh is 2×2 shifted for structures and 4×4 shifted for energies, which are extrapolated from a Gaussian smearing of 0.2 eV. Each energy had a search for lower electronic states. rev-vdW-DF2's also tested for a magnet, and the other methods have spin only where it found one. Free molecules and solids were relaxed in rev-vdW-DF2 too, in cells and meshes of their own, and each method has one cutoff for them and the slab. Atoms count as bonded within 1.22 times the sum of their covalent radii plus 0.1 Å, and hollows of different stacking aren't told apart. Wavenumbers are with the slab held still, so by the reduced mass the stretch of a bond to one of its atoms is too low, by up to about half where that atom is much the lighter.", "search": "The learned potential PET-MAD relaxed 112 starts, which were made by docking it at random sites. It then tried 96 changes to the lowest. Another learned potential relaxed 144 more starts. DFT relaxed 5 of the proposed structures.", "known_errors": ["Against 9 binding energies of H, O and small molecules on Ru, Rh and Ir, derived from measurements, the mean absolute error was 0.33 eV (29% of the mean size) in rev-vdW-DF2, 0.49 (43%) in r²SCAN+rVV10, 0.33 (29%) in optB88-vdW and 0.29 (25%) in RPBE. In rev-vdW-DF2, all of them were too strong. RPBE's error is mostly that of NH₃ and two alkanes, which it binds too weakly or not at all. In rev-vdW-DF2, 7 differences between them of over 0.2 eV (0.61 on average) were 25% off, and 100% had the right sign. So rev-vdW-DF2 missed our pass mark (0.2 eV and 25%, with differences under 50% off and 85% right in sign). Trends between faces are barely tested. No measured case had a halogen, a precursor or a large ligand, or was on Mo or a compound.", "A random 75 early fragments were searched again, about three times as hard and from another seed. In rev-vdW-DF2 that found a state over 0.1 eV lower (3% of a mean formation energy) in 6 of them, by at most 0.8 eV. The larger ones among them had had about 50 to 65 starts on PET-MAD, where later ones have 112."], "first_starts_that_became_something_else_on_PET-MAD": {"cyclo[C(O)CCOCF2]*": 2, "CFC(O)CCO* + F*": 1}, "formation_energy_eV": {"reaction": "2 H2O(g) + 4 CH4(g) + 2 HF(g) → CF2C(O)CCO* + 11 H2(g)", "rev-vdW-DF2": 8.69, "r²SCAN+rVV10": 9.24, "optB88-vdW": 8.42, "RPBE": 10.43, "range": "2.01 eV, 22% of their mean size (0.82 eV without RPBE)", "signs": "agree"}, "in_rev-vdW-DF2": {"bonded": "C to 2 Cu; C to 1 Cu", "bonds_to_the_slab_Å": {"C3–Cu(s)": [2.05, 2.11], "C6–Cu(s)": [2.0]}, "own_bonds_Å": {"O1–C2": 1.17, "C2–C3": 1.34, "C3–C4": 1.51, "C4–O5": 1.21, "C4–C6": 1.54, "C6–F7": 1.41, "C6–F8": 1.36}, "bader_charge_e": -0.76, "bader_charges_e": {"O1": -1.06, "C2": 0.85, "C3": -0.17, "C4": 1.03, "O5": -1.06, "C6": 0.91, "F7": -0.63, "F8": -0.64}, "work_function_eV": {"clean": 5.02, "with_it": 5.91}, "d_band_centre_of_the_bonded_atoms_when_clean_eV": -2.44, "largest_move_of_a_slab_atom_Å": 0.15, "wavenumbers_cm-1": "34 48 53 54 107 155 171 183 231 272 328 395 452 531 550 655 725 818 900 948 1062 1210 1667 2059", "poses_and_their_eV_above_it_on_the_structures_mesh": [["C to 2 Cu; C to 1 Cu", 0.0], ["C to 2 Cu; C to 1 Cu (×2); O to 1 Cu", 0.01], ["C to 2 Cu; O to 2 Cu", 0.05], ["C to 2 Cu; C to 1 Cu (×2); O to 2 Cu", 0.05], ["C to 2 Cu; C to 1 Cu; O to 2 Cu", 0.11]], "structure_Å": "O1 0.00 0.00 3.11; C2 -0.12 0.95 2.44; C3 -0.21 2.09 1.75; C4 -0.68 3.28 2.55; O5 -1.48 3.25 3.46; C6 -0.06 4.60 2.05; F7 1.29 4.60 2.44; F8 -0.62 5.66 2.70; Cu(s) -1.51 2.25 0.10; Cu(s) 1.04 2.28 0.14; Cu(s) -0.23 4.59 0.05"}, "run_times": ["a search for a fragment's poses with the learned potential PET-MAD (72 atoms): 970 s on 16 vCPUs (Intel Xeon).", "relaxations with a learned potential, and not DFT (72 atoms): 31 s on one shared H100.", "rev-vdW-DF2 relaxation of a slab, 6 runs (64 to 72 atoms): 33 to 322 s each on 16 vCPUs (AMD EPYC, Intel Xeon).", "rev-vdW-DF2 single point on a slab, with a search for lower electronic states, 4 runs (64 to 72 atoms): 22 to 462 s each on 16 vCPUs (AMD EPYC, Intel Xeon).", "r²SCAN+rVV10 single point on a slab, with a search for lower electronic states, 2 runs (64 to 72 atoms): 210 to 388 s each on 16 vCPUs (AMD EPYC, Intel Xeon).", "optB88-vdW single point on a slab, with a search for lower electronic states, 2 runs (64 to 72 atoms): 73 to 145 s each on 16 vCPUs (Intel Xeon).", "RPBE single point on a slab, with a search for lower electronic states, 2 runs (64 to 72 atoms): 50 to 83 s each on 16 vCPUs (AMD EPYC, Intel Xeon).", "rev-vdW-DF2 force constants of an adsorbate by finite differences in the DFT code, 2 runs (72 atoms): 325 to 738 s each on 16 vCPUs (AMD EPYC, Intel Xeon)."]}